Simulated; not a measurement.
{"formula": "AuRhF6", "space_group": "R-3", "property": "infrared spectrum", "method": {"name": "r²SCAN, from the harmonic vibrations at Γ and the Born charges, with those charges from Berry phases, and with the electronic permittivity in HSE06", "program": "dft", "known_error": "In our tests of r²SCAN on 200 measured infrared and Raman lines of 41 crystals, half of the frequencies were within 1.6% and nine in ten within 7%, soft ones worst, but no intensity was compared with a measurement; none of those tests was on a magnet."}, "notes": ["In our tests HSE06's electronic permittivity was 5% below the measured one in MnO, and 7 to 25% below PBEsol+U's in four oxides.", "By symmetry, the optical modes are 3Ag + 3Eg, seen in Raman spectra alone; and 4Au + 4Eu, seen in infrared spectra alone.", "Only a few kinds of bond are examined in naming a mode's motion, so it may also stretch others.", "The lines are at their harmonic, transverse frequencies. Stability away from Γ wasn't calculated. Intensities are areas, averaged over directions and for a mole of the formula as it's written. A relative one has the largest as 100, and is null where symmetry forbids the line. Brackets give the direction of the field that is absorbed. Only the main shares of the kinetic energy are given.", "The values leave out spin–orbit coupling.", "The remaining notes are on the crystal's structure and ground state.", "The magnetic orders were compared without spin–orbit coupling, which is strong on Rh, and can change which is lowest.", "r²SCAN can choose the wrong magnetic order, or give one to a crystal that really has none."], "caution": "Some of these results are doubtful; see the notes after them.", "values": {"infrared_active_lines": 8, "strongest_line_cm-1": 525, "its_intensity_km_per_mol": 797, "total_intensity_km_per_mol": 1655, "highest_polar_longitudinal_frequency_cm-1": 554, "lines": [{"frequency_cm-1": 138, "symmetry": "Eg", "relative_intensity": null, "raman_active": true, "kinetic_energy": "F 100%"}, {"frequency_cm-1": 147, "symmetry": "Eu (⊥ c)", "relative_intensity": 32, "raman_active": false, "kinetic_energy": "F 43%, Au 39%, Rh 18%"}, {"frequency_cm-1": 150, "symmetry": "Au (∥ c)", "relative_intensity": 14, "raman_active": false, "kinetic_energy": "F 51%, Au 41%"}, {"frequency_cm-1": 203, "symmetry": "Eu (⊥ c)", "relative_intensity": 5, "raman_active": false, "kinetic_energy": "F 71%, Rh 21%"}, {"frequency_cm-1": 209, "symmetry": "Ag", "relative_intensity": null, "raman_active": true, "kinetic_energy": "F 100%"}, {"frequency_cm-1": 244, "symmetry": "Au (∥ c)", "relative_intensity": 15, "raman_active": false, "kinetic_energy": "F 57%, Rh 39%"}, {"frequency_cm-1": 261, "symmetry": "Eg", "relative_intensity": null, "raman_active": true, "kinetic_energy": "F 100%"}, {"frequency_cm-1": 265, "symmetry": "Ag", "relative_intensity": null, "raman_active": true, "kinetic_energy": "F 100%"}, {"frequency_cm-1": 360, "symmetry": "Au (∥ c)", "relative_intensity": 0, "raman_active": false, "kinetic_energy": "F 91%"}, {"frequency_cm-1": 378, "symmetry": "Eu (⊥ c)", "relative_intensity": 0, "raman_active": false, "kinetic_energy": "F 83%"}, {"frequency_cm-1": 462, "symmetry": "Ag", "relative_intensity": null, "raman_active": true, "kinetic_energy": "F 100%", "motion": "stretches Rh–F"}, {"frequency_cm-1": 462, "symmetry": "Eg", "relative_intensity": null, "raman_active": true, "kinetic_energy": "F 100%", "motion": "stretches Rh–F"}, {"frequency_cm-1": 525, "symmetry": "Au (∥ c)", "relative_intensity": 40, "raman_active": false, "kinetic_energy": "F 75%, Rh 25%", "motion": "stretches Rh–F"}, {"frequency_cm-1": 525, "symmetry": "Eu (⊥ c)", "relative_intensity": 100, "raman_active": false, "kinetic_energy": "F 75%, Rh 25%", "motion": "stretches Rh–F"}]}, "structure": {"cell": {"a": 5.013, "c": 14.342}, "sites": [["Au", "3a", 0, 0, 0], ["Rh", "3b", 0, 0, 0.5], ["F", "18f", 0.0126, 0.3225, 0.4212]], "relaxed_in": "r²SCAN", "starting_structure": "a calculated one, made by putting other elements into a structure from the Materials Project or the Crystallography Open Database and relaxing it with the learned potential PET-OMat"}, "ground_state": {"method": "r²SCAN", "program": "dft", "energy_above_hull_meV_per_atom": 51, "magnetic_order": "ferromagnetic"}, "notes_on_the_results": {"notes": ["For one entry of the Born tensor of the site Rh, r²SCAN gives −0.47 e and HSE06 gives 2.28 e. So large a difference is rare in our runs, and either calculation's Born charges may be far off, as may any figure that rests on them.", "The Born charges, as means over directions and each element's atoms, are 4.43 for Au, 0.10 for Rh and −0.75 for F. A line's dipole needn't follow from the mean Born charges, since their principal values run from −0.47 to 0.38 for Rh and from −1.90 to −0.15 for F.", "The remaining notes are on the crystal's structure and ground state.", "Without a U, the gap in r²SCAN of a compound with moments on an open d shell can be several times too narrow."]}, "run_times": {"this_property": ["r²SCAN finite-difference Γ-point phonons with their ground state (8 atoms, 432 k-points, spin-polarised): 3.0 min on 16 vCPUs (Intel Xeon).", "r²SCAN single point with Berry-phase polarisation (8 atoms, 8×8×8 k-mesh, spin-polarised): 18 s on 4 vCPUs (Intel Xeon).", "r²SCAN single point with Berry-phase polarisation, 8 runs (8 atoms, 8×8×8 k-mesh, spin-polarised): 12 to 34 s each on 16 vCPUs, summing to 3.4 min.", "HSE06 single point (8 atoms, 98 k-points, spin-polarised): 9 s on 16 vCPUs (AMD EPYC).", "HSE06 DFPT permittivity and Born charges with their ground state (8 atoms, 98 k-points, further k-points of its own for the field's response, spin-polarised): 90 s on 32 vCPUs (AMD EPYC).", "Together these used 2.6 vCPU-hours."]}}